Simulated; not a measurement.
{"formula": "Cu5Zn2Al2", "space_group": "C2/m", "property": "electric field gradients and quadrupole couplings", "method": {"name": "r²SCAN", "program": "dft", "known_error": "In our tests on 74 crystals, 83 quadrupole couplings of various elements lay typically 10% from the measured ones, and within 25% four times in five, though small ones can be far off."}, "notes": ["The gradients are for atoms at rest. Vzz is the tensor's principal value of largest size. A coupling is the size of eQVzz/h, for the isotope's tabulated quadrupole moment Q (Stone, IAEA, INDC(NDS)-0833, 2021). A site's number counts its element's sites in the structure's order."], "caution": "Some of these results are doubtful; see the notes after them.", "structure": {"cell": {"a": 8.685, "b": 3.38, "c": 8.112, "beta": 109.12}, "sites": [["Cu", "2a", 0, 0, 0], ["Cu", "4i", 0.3296, 0, 0.4447], ["Cu", "4i", 0.3375, 0, 0.1101], ["Zn", "4i", 0.0026, 0, 0.664], ["Al", "4i", 0.3302, 0, 0.7848]], "relaxed_in": "r²SCAN", "starting_structure": "a calculated one from the Alexandria database"}, "values": {"sites": {"Cu1": {"Vzz_1e21_V_per_m2": -2.79, "asymmetry": 0.31, "Vzz_axis": "at 84° to its shortest bond (to Al)", "isotope": "63Cu", "quadrupole_coupling_size_MHz": 14.8, "highest_NQR_line_MHz": 7.55}, "Cu2": {"Vzz_1e21_V_per_m2": -1.91, "asymmetry": 0.22, "Vzz_axis": "at 42° to its shortest bond (to Cu)", "isotope": "63Cu", "quadrupole_coupling_size_MHz": 10.2, "highest_NQR_line_MHz": 5.12}, "Cu3": {"Vzz_1e21_V_per_m2": 0.89, "asymmetry": 0.5, "Vzz_axis": "along b", "isotope": "63Cu", "quadrupole_coupling_size_MHz": 4.71, "highest_NQR_line_MHz": 2.45}, "Zn": {"Vzz_1e21_V_per_m2": -1.27, "asymmetry": 0.26, "isotope": "67Zn", "quadrupole_coupling_size_MHz": 3.74, "highest_NQR_line_MHz": 1.11}, "Al": {"Vzz_1e21_V_per_m2": -0.76, "asymmetry": 0.07, "isotope": "27Al", "quadrupole_coupling_size_MHz": 2.71, "highest_NQR_line_MHz": 0.811}}}, "ground_state": {"method": "r²SCAN", "program": "dft", "energy_above_hull_meV_per_atom": 32, "magnetic_order": "none"}, "notes_on_the_results": {"notes": ["By Löwdin's projections, Cu1's d orbitals hold 9.75 electrons, and dxy + dx²−y² − (dxz + dyz)/2 − dz² is −0.03, with z along the axis of Vzz; Cu2's d orbitals hold 9.77 electrons, and dxy + dx²−y² − (dxz + dyz)/2 − dz² is −0.01, with z along the axis of Vzz; Cu3's d orbitals hold 9.76 electrons, and dxy + dx²−y² − (dxz + dyz)/2 − dz² is 0.00, with z along the axis of Vzz. These counts move charge from anions to cations, so they compare only between sites with like neighbours, and to about 0.03 electron. A positive imbalance makes Vzz more positive, but uneven p orbitals, which aren't counted, often outweigh it.", "At Zn and Al, a coarser mesh of k-points may change the gradient by up to a quarter, or by 0.04 × 10²¹ V/m² where it is small.", "The remaining notes are on the crystal's structure and ground state.", "The crystal's relaxation moved far from the starting structure."]}, "run_times": {"this_property": ["r²SCAN single point with electric field gradients, 2 runs (9 atoms): 21 s (1,680 k-points) and 33 s (3,456 k-points) on 16 vCPUs (AMD EPYC).", "r²SCAN single point (9 atoms, 800 k-points): 15 s on 16 vCPUs (AMD EPYC).", "Together these used 18 vCPU-minutes."]}}